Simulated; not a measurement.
{"formula": "Zr4CoCu3", "space_group": "Pmm2", "property": "electric field gradients and quadrupole couplings", "method": {"name": "r²SCAN", "program": "dft", "known_error": "In our tests on 74 crystals, none a known magnet or with a U, 83 quadrupole couplings lay typically 10% from the measured ones, but small ones can be far off, and in four salts with nearly degenerate d orbitals Fe's Mössbauer splittings were mostly 1.6 to 3 times too large."}, "notes": ["The gradients are for atoms at rest. Vzz is the tensor's principal value of largest size. A coupling is the size of eQVzz/h, for the isotope's tabulated quadrupole moment Q (Stone, IAEA, INDC(NDS)-0833, 2021). A site's number counts its element's sites in the structure's order.", "The gradients are those of the magnetic state, whose order, uneven filling of the orbitals or slight distortion can give a site a gradient or an asymmetry that the structure's symmetry forbids. Where it makes a site's atoms differ, the largest is given. An NQR line leaves out the hyperfine field of that order, which would split it.", "The remaining notes are on the crystal's structure and ground state.", "r²SCAN puts the magnetic metals Cr, Fe and Co too low in energy beside many of their compounds, so one that has been made can seem unstable, most of all where that element is among its competing phases.", "r²SCAN can give a metal moments that are too large, or that the real one lacks, and can choose the wrong order."], "caution": "Some of these results are doubtful; see the notes after them.", "structure": {"cell": {"a": 3.265, "b": 4.16, "c": 10.171}, "sites": [["Zr", "1a", 0, 0, 0], ["Zr", "1b", 0, 0.5, 0.2984], ["Zr", "1c", 0.5, 0, 0.5178], ["Zr", "1d", 0.5, 0.5, 0.7938], ["Co", "1a", 0, 0, 0.7344], ["Cu", "1b", 0, 0.5, 0.5759], ["Cu", "1c", 0.5, 0, 0.2265], ["Cu", "1d", 0.5, 0.5, 0.0775]], "relaxed_in": "r²SCAN", "starting_structure": "a calculated one from the Alexandria database"}, "values": {"sites": {"Zr1": {"Vzz_1e21_V_per_m2": -2.92, "asymmetry": 0.35, "isotope": "91Zr", "quadrupole_coupling_size_MHz": 12.4, "highest_NQR_line_MHz": 3.65}, "Zr2": {"Vzz_1e21_V_per_m2": -2.3, "asymmetry": 0.05, "isotope": "91Zr", "quadrupole_coupling_size_MHz": 9.79, "highest_NQR_line_MHz": 2.93}, "Zr3": {"Vzz_1e21_V_per_m2": -2.02, "asymmetry": 0.64, "isotope": "91Zr", "quadrupole_coupling_size_MHz": 8.61, "highest_NQR_line_MHz": 2.42}, "Zr4": {"Vzz_1e21_V_per_m2": -1.92, "asymmetry": 0.17, "isotope": "91Zr", "quadrupole_coupling_size_MHz": 8.17, "highest_NQR_line_MHz": 2.44}, "Co": {"Vzz_1e21_V_per_m2": 4.74, "asymmetry": 0.27, "isotope": "59Co", "quadrupole_coupling_size_MHz": 48.1, "highest_NQR_line_MHz": 10.2}, "Cu1": {"Vzz_1e21_V_per_m2": 5.08, "asymmetry": 0.01, "Vzz_axis": "along a", "isotope": "63Cu", "quadrupole_coupling_size_MHz": 27.0, "highest_NQR_line_MHz": 13.5}, "Cu2": {"Vzz_1e21_V_per_m2": 4.73, "asymmetry": 0.18, "Vzz_axis": "along a", "isotope": "63Cu", "quadrupole_coupling_size_MHz": 25.1, "highest_NQR_line_MHz": 12.6}, "Cu3": {"Vzz_1e21_V_per_m2": 4.77, "asymmetry": 0.12, "Vzz_axis": "along a", "isotope": "63Cu", "quadrupole_coupling_size_MHz": 25.4, "highest_NQR_line_MHz": 12.7}}}, "ground_state": {"method": "r²SCAN", "program": "dft", "energy_above_hull_meV_per_atom": 35, "magnetic_order": "antiferromagnetic"}, "notes_on_the_results": {"notes": ["By Löwdin's projections, Cu1's d orbitals hold 9.61 electrons, and dxy + dx²−y² − (dxz + dyz)/2 − dz² is −0.02, with z along the axis of Vzz; Cu2's d orbitals hold 9.63 electrons, and dxy + dx²−y² − (dxz + dyz)/2 − dz² is −0.03, with z along the axis of Vzz; Cu3's d orbitals hold 9.63 electrons, and dxy + dx²−y² − (dxz + dyz)/2 − dz² is −0.03, with z along the axis of Vzz. These counts move charge from anions to cations, so they compare only between sites with like neighbours, and to about 0.03 electron. A positive imbalance makes Vzz more positive, but uneven p orbitals, which aren't counted, often outweigh it.", "At Zr1, Zr2, Zr3, Zr4 and Co, a coarser mesh of k-points may change the gradient by up to a quarter, or by 0.04 × 10²¹ V/m² where it is small."]}, "run_times": {"this_property": ["r²SCAN single point with electric field gradients, 3 runs (16 atoms, spin-polarised): from 5.9 min (320 k-points) to 36 min (780 k-points) on 32 vCPUs, summing to 48 min.", "r²SCAN single point with electric field gradients (16 atoms, 320 k-points, spin-polarised): 4.7 min on 16 vCPUs (AMD EPYC).", "r²SCAN single point with electric field gradients, with its SCF unconverged, 3 runs (16 atoms, spin-polarised): from 7.8 min (320 k-points) to 19 min (780 k-points) on 16 vCPUs (AMD EPYC), summing to 42 min.", "r²SCAN single point, 2 runs (16 atoms, 320 k-points, spin-polarised): 3.2 to 5.3 min each on 16 vCPUs (AMD EPYC).", "Together these used 40 vCPU-hours."]}}